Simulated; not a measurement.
{"formula": "InWOF2", "space_group": "P4/mmm", "property": "refractive index and optical absorption", "method": {"name": "r²SCAN+U by independent particles, moved to HSE06's gap, without excitons, local fields, phonons or spin–orbit coupling", "program": "dft", "known_error": "We have no test on magnets, and in our tests on 54 other crystals with direct gaps over 1.2 eV, it missed the refractive index measured below the gap by 3% on average."}, "notes": ["In a magnet one shift for all transitions is crude, and those within an ion's own shell, which colour many such crystals, are missing. If p, d or f levels of W form a band edge, spin–orbit coupling mixes them, which can brighten a weak or forbidden transition, though not one that parity forbids, and can shrink the spread between polarisations.", "Spin–orbit coupling, which is left out, may change the gap and this spectrum.", "The onsets share the error of HSE06's gap. In our one test on a magnet of a 4d or 5d metal HSE06's gap was about 2 eV wider than the measured one, and in 44 magnetic insulators of 3d metals it missed by 0.7 eV on average.", "The remaining notes are on the crystal's structure and ground state.", "The gap in r²SCAN+U may be too narrow, but a U on Mo or W can also open a gap in a crystal that is really a metal.", "The magnetic orders were compared without spin–orbit coupling, which is strong on W, and can change which is lowest.", "r²SCAN+U can choose the wrong magnetic order, or give one to a crystal that really has none."], "caution": "Some of these results are doubtful; see the notes after them.", "values": {"refractive_index_at_long_wavelengths": 2.39, "electronic_permittivity": 5.72, "refractive_index_at_589_nm": 2.78, "refractive_index_at_589_nm_by_polarisation": {"across c": 2.73, "along c": 2.89}, "birefringence_at_long_wavelengths": 0.219, "birefringence_at_589_nm": 0.168, "abbe_number": null, "onset_of_direct_absorption_at_1_per_μm_eV": 1.85, "onset_above_band_gap_eV": 1.5, "onset_of_direct_absorption_at_10_per_μm_eV": 2.61, "direct_absorption_at_589_nm_per_μm": 2.7, "efficiency_of_an_ideal_solar_cell_0.5_μm_thick_by_direct_absorption_percent": 2.0}, "structure": {"cell": {"a": 4.263, "c": 4.13}, "sites": [["In", "1a", 0, 0, 0], ["W", "1d", 0.5, 0.5, 0.5], ["O", "1c", 0.5, 0.5, 0], ["F", "2e", 0, 0.5, 0.5]], "relaxed_in": "r²SCAN+U (U = 3 eV on W)", "starting_structure": "a calculated one from the Alexandria database"}, "ground_state": {"method": "r²SCAN+U", "program": "dft", "energy_above_hull_meV_per_atom": 460, "magnetic_order": "antiferromagnetic"}, "notes_on_the_results": {"notes": ["Every transition is moved down by 0.21 eV, which makes the least direct gap 0.43 eV, as in HSE06. The band gap in HSE06 is 0.34 eV, and without phonons nothing is absorbed between the two.", "The transition across r²SCAN+U's least direct gap is forbidden or nearly so: its Kane energy 2|p|²/m is under 0.01 eV. The first transition at that point whose mean Kane energy is 1 eV or more lies 2.13 eV higher.", "Direct absorption that is under 1 per μm, but can still matter in a thick piece, begins at the least direct gap of 0.43 eV.", "Some polarisation reaches 1 per μm at 1.61 eV, and at 2.12 eV all of them do, a spread of 0.52 eV. By axis, it is first reached at 1.61 eV across c and 2.12 eV along c.", "Up to 7 eV, the mean ε₂, smoothed by 0.1 eV, has peaks of 8.7 at 4.3 eV and 4.6 at 6.5 eV.", "Light of 589 nm lies above the direct gap, so the index there is the real part of a complex one, which we haven't tested and which can change fast with the wavelength. The mean index rises by 0.1610 from 656 to 486 nm, for an Abbe number of 11.1, which doesn't count, since the crystal absorbs at or near those wavelengths.", "Sunlight (AM1.5G) offers 67.9 mA/cm² above the band gap of 0.34 eV, of which a film 500 nm thick on a mirror, with no reflection at its front, absorbs 24.6 by direct transitions. With only the radiative loss of a perfect absorber with that gap, a film's efficiency would be 2.0%.", "Where absorption is strong near so narrow a direct gap, a small error in that gap changes the index greatly, even at long wavelengths. So the index, the permittivity and any birefringence may be far off.", "The remaining notes are on the crystal's structure and ground state.", "The lowest calculated mixture of competing phases rests on the fitted energy of W, with which that metal's compounds are usually off by 0.1 eV for each of its atoms, and seldom by over 0.3. Alloys and other metal-rich compounds of W are left out in r²SCAN+U, and one of them might lower the mixture."]}, "run_times": {"this_property": ["HSE06 single point with band energies (10 atoms, 75 k-points, bands at 6 k-points, spin-polarised): 36 s on 16 vCPUs (Intel Xeon).", "PBEsol+U single point, 2 runs (10 atoms, 16 k-points, spin-polarised): 6 to 7 s each on 4 vCPUs (Intel Xeon).", "PBEsol+U search for the lowest filling of the orbitals (10 atoms, 16 k-points, spin-polarised, light settings): 10 s on 4 vCPUs (Intel Xeon).", "HSE06 single point (10 atoms, 75 k-points, spin-polarised): 17 s on 16 vCPUs (Intel Xeon).", "r²SCAN+U single point with independent-particle optics (10 atoms, 7×7×7 k-mesh, 89 bands, k·p interpolation between the k-points, spin-polarised): 91 s on 4 vCPUs (Intel Xeon).", "r²SCAN+U single point with independent-particle optics (10 atoms, 7×7×7 k-mesh, 1 k-point for the optics, 24 empty bands, spin-polarised): 43 s on 4 vCPUs (Intel Xeon).", "Together these used 25 vCPU-minutes."]}}